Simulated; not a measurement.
{"property": "adsorption energy", "adsorbate": "NH2", "adsorbate_name": "amino radical", "adsorbate_formula": "H2N", "surface": "bare Ir(111)", "series": ["Adsorption of NHx on bare Ir(111), changing the number of H", "Adsorption of the radicals CH3, NH2, OH and F on bare Ir(111), changing the element", "Adsorption of NH2 on the close-packed faces of bare metals, changing the metal"], "definition": "The energy of the slab with one adsorbate, less those of the relaxed clean slab and the free adsorbate, so that a negative one means binding. It has no zero-point, thermal or spin–orbit term.", "method": "Plane-wave PAW DFT, with a dipole correction and Gaussian smearing of 0.2 eV, extrapolated to none. r²SCAN+rVV10 relaxed the slabs at a cutoff of 570 eV with a shifted 2×2 mesh, and their energies are single points with a shifted 3×3 mesh. rev-vdW-DF2, vdW-DF2 and RPBE each relaxed the lowest structure and its references again, with no search of its own (so a looser form may be lower in it) and with the slab scaled to its own lattice, at 510 eV (570 for vdW-DF2). The free adsorbate is in a box, at Γ with 0.01 eV of smearing. The DFT code's cutoffs are the middle of a smooth edge, and its single points have its search for lower electronic states. The slab's runs have no spin, and that with the adsorbate was tested for a magnetic state.", "slab": "The slab was cut from the bulk crystal, with 4 atomic layers. The lowest 2 are held at the bulk's places. Its cell has 64 Ir, and one adsorbate on one side, which is 0.98 per nm².", "search": "The learned potential PET-MAD with D3 and another learned potential proposed poses from 208 starts and 24 further moves. DFT took a few steps in 6 trials, and went on to relax 2. The search was for the whole molecule, and didn't look for its reactions, whose products may lie much lower. Starts were put in contact, so a barrier may lie between the gas and a structure here.", "known_errors": "Against 21 measured energies of atoms, CH₃, CO and NO on late transition metals, most at a higher coverage than ours, r²SCAN+rVV10 failed our check. It missed them by 0.55 eV on average (23% of their mean), always binding too strongly, and changes between like cases by 0.14 eV (38%). The other methods' errors in the energies were 20% in rev-vdW-DF2, 8% in vdW-DF2 and 8% in RPBE. For CO and NO alone r²SCAN+rVV10's error was 51%, and it put CO on another site on 4 of 5 metals where it is measured on top. Against the RPA on its own structures, on Cu, Ru, Mo and TiN, r²SCAN+rVV10 bound molecules more strongly by 0.42 eV on average (44%, in 38 cases), and atoms and radicals by 0.45 eV (12%, in 17). rev-vdW-DF2 did so by 21% and 13%. In 70 random cases, two searches that were at least as thorough as this one differed by over 0.05 eV in five (by up to 1.2 eV, or about 50%), and in a sixth only one of them found a minimum with the molecule whole. So a lower structure is missed in a few per cent or more. In 25 cases, 1.3 to 2 times the area moved the energy by 0.02 eV on average (1%), and 0.19 at most. On ten metallic faces two more held layers moved CO's and O's energies by 0.06 eV on average (2%), and by 0.13 at most. ", "adsorption_energy_eV": {"r²SCAN+rVV10": -2.96, "rev-vdW-DF2": -3.01, "vdW-DF2": -2.39, "RPBE": -2.36}, "agreement": "The 4 functionals agree on the sign. They span 0.65 eV, or 22% of r²SCAN+rVV10's value.", "in_r²SCAN+rVV10": {"geometry": {"about": "A bond here is a distance within 0.4 Å of the sum of two covalent radii, or 0.3 Å with H.", "binding": "Its N is bonded to 2 Ir of the surface.", "bonds_to_the_surface": {"adsorbate N (which had bonds to 2 H) to surface Ir": {"ang": [2.08, 2.08], "bond_index_ICOBI": [0.49, 0.49]}}, "height_of_its_lowest_N_over_the_outermost_Ir_ang": 1.69, "its_most_changed_bonds_free_and_adsorbed_ang": {"N–H": [[1.026, 1.015], [1.026, 1.015]]}, "angles_free_and_adsorbed_deg": {"at its bonded N": [[102.8], [110.0]]}, "largest_move_in_the_slab_but_for_H_ang": {"Ir": 0.1}, "shortest_distance_to_its_periodic_images_ang": 9.44}, "parts_of_the_energy_eV": {"straining_the_slab": 0.21, "straining_the_adsorbate": 0.04, "joining_the_two_in_those_shapes": -3.21}, "rVV10's_term_within_the_whole_eV": -0.19, "bader_charges_e": {"net_on_the_adsorbate's_atoms": -0.22, "at_its_closest_bonds_before_and_after": {"adsorbate N (which had bonds to 2 H)": [-0.67, -1.04], "surface Ir": [-0.07, 0.14]}}, "dipole_of_the_free_adsorbate_debye": 1.77, "work_function_clean_and_covered_eV": [5.63, 5.03], "d_band_centre_of_the_clean_site_from_the_fermi_level_eV": {"Ir": -2.32}, "moments_muB": {"free_adsorbate": 1.0, "clean_slab": 0.0, "slab_with_the_adsorbate": 0.0, "of_which_on_the_adsorbate_by_hirshfeld": 0.0}, "vibrations": {"about": "Harmonic and unscaled. The slab is fixed. Modes against the surface are rough, and those under 100 cm⁻¹ aren't listed.", "free_per_cm": [3455, 3361, 1531], "adsorbed_per_cm": [3535, 3431, 1544, 810, 771, 745, 521, 345, 224], "change_of_zero_point_energy_on_adsorption_eV": 0.22}, "other_relaxed_structures": [{"binding": "Its N is bonded to 1 Ir of the surface.", "closest_bonds": ["adsorbate N (which had bonds to 2 H) to surface Ir, 1.92 Å"], "energy_from_the_same_zero_eV": -2.33}], "structure": {"about": "In Å, from the slab's nearest atom, with z along the outward normal.", "cell_ang": [[10.844, 0.0, 0.0], [-5.422, 9.391, 0.0], [0.0, 0.0, 24.0]], "adsorbate": ["N -0.63 1.18 1.59", "H 0.09 1.60 2.17", "H -1.35 0.77 2.18"], "nearest_atoms_of_the_slab": ["Ir 0.00 0.00 0.00", "Ir -1.34 2.33 0.00", "Ir 1.44 2.38 -0.14", "Ir -2.76 -0.04 -0.13", "Ir 2.74 0.00 -0.10", "Ir 0.02 4.70 -0.10", "Ir -4.06 2.34 -0.10", "Ir -1.34 -2.36 -0.11", "Ir -1.34 0.78 -2.27", "Ir 0.01 3.12 -2.27"]}}, "as_the_other_functionals_relaxed_it": {"rev-vdW-DF2": {"lattice_longer_by_percent": 0.6, "bond_from_its_N_to_Ir_ang": 2.1}, "vdW-DF2": {"lattice_longer_by_percent": 4.0, "bond_from_its_N_to_Ir_ang": 2.15}, "RPBE": {"lattice_longer_by_percent": 1.4, "bond_from_its_N_to_Ir_ang": 2.11}}, "orbital_levels_from_the_vacuum_eV": {"about": "An empty level within 1.2 eV of the vacuum is left out.", "r²SCAN+rVV10": {"free_adsorbate": {"highest_filled": -7.51, "lowest_empty": -3.56}}}, "runs_below": "They are those on the slab with its adsorbate, and any that ran out of memory. The references' had like inputs, and are left out with their warnings. The first steps were stopped after six on purpose, which the DFT code can call a failure.", "run_times": ["relaxations with a learned potential, and not DFT (67 atoms): 13 s on one shared H100.", "search for poses with the learned potential PET-MAD-S 1.6.0 and D3 (67 atoms): 345 s on 16 vCPUs (AMD EPYC).", "r²SCAN+rVV10 first steps from several poses in the DFT code, 2 runs (67 atoms): 340 to 709 s each on 8 vCPUs (AMD EPYC).", "r²SCAN+rVV10 relaxation (67 atoms): 446 s on 8 vCPUs (AMD EPYC).", "r²SCAN+rVV10 forces at displaced structures, for vibrations, in the DFT code (67 atoms): 1,264 s on 8 vCPUs (AMD EPYC).", "r²SCAN+rVV10 single point (67 atoms): 1,141 s on 16 vCPUs (AMD EPYC).", "r²SCAN+rVV10 single point (67 atoms): 488 s on 8 vCPUs (AMD EPYC).", "rev-vdW-DF2 relaxation (67 atoms): 69 s on 8 vCPUs (AMD EPYC).", "rev-vdW-DF2 single point (67 atoms): 170 s on 8 vCPUs (Intel Xeon).", "vdW-DF2 relaxation (67 atoms): 183 s on 8 vCPUs (AMD EPYC).", "vdW-DF2 single point (67 atoms): 118 s on 8 vCPUs (AMD EPYC).", "RPBE relaxation (67 atoms): 106 s on 8 vCPUs (AMD EPYC).", "RPBE single point (67 atoms): 93 s on 8 vCPUs (AMD EPYC)."]}